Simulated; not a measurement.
{"formula": "Nb3Au", "space_group": "Pm-3n", "property": "the elastic constants, and the bulk, shear and Young's moduli, in a hybrid", "method": {"name": "small strains in a hybrid, starting from the crystal as relaxed in r²SCAN0", "program": "dft", "run_in": "r²SCAN0", "in_general": "The crystal is strained slightly along each independent direction, in the hybrid that relaxed it and its own magnetic order. Each cell's atoms are relaxed on a coarse k-mesh, and r²SCAN's change of stress on a fine one corrects for that, except in a magnetic or correlated insulator, or where a strain nearly closes r²SCAN's gap. The moduli are Hill's means at 0 K. The DFT code relaxes the crystal and each strained cell's atoms, and gives the stresses. Our own scripts combine them and fit the constants.", "caveats": ["Those differ slightly, which adds to the error of any difference between the runs, and can by itself fail a check."]}, "caution": "Some of these results are doubtful; see the notes after them.", "structure": {"cell": {"a": 5.202}, "sites": [["Nb", "6c", 0.25, 0, 0.5], ["Au", "2a", 0, 0, 0]], "relaxed_in": "r²SCAN0", "starting_structure": "a measured one from the Crystallography Open Database"}, "values": {"bulk_modulus_in_GPa": null, "shear_modulus_in_GPa": null, "Young's_modulus_in_GPa": null}, "notes_on_the_results": {"notes": ["There are no reliable elastic constants in r²SCAN0. A strained cell lies 14.7 meV per atom higher than it would if its stress were linear in the strain, so the stresses give no reliable elastic constants. That can happen where a strain lets an open shell's orbitals or spins settle into another state, or where the crystal is near an instability.", "A linear fit to the stresses all the same gives, in GPa, C₁₁ = 334, C₁₂ = 139, C₄₄ = 48.8 (atoms relaxed under strains of about 2%). Hill's mean of those gives a bulk modulus of 204 GPa and a shear modulus of 64.5 GPa. These numbers may be far off, and don't count as results."]}, "run_times": {"this_calculation": ["r²SCAN relaxation in a fixed cell for the elastic constants, 6 runs (8 atoms, 13×13×13 k-mesh, spin-polarised): from 14 s (1 step) to 5.1 min (5 steps) on 16 vCPUs, summing to 14 min.", "r²SCAN0 relaxation in a fixed cell for the elastic constants, 3 runs (8 atoms, 54 k-points, spin-polarised): from 98 s (1 step) to 8.0 min (4 steps) on 16 vCPUs, summing to 17 min.", "r²SCAN single point for the elastic constants, 10 runs (8 atoms, spin-polarised): from 7 s (54 k-points) to 28 s (5×5×5 k-mesh) on 4 vCPUs, summing to 2.5 min.", "r²SCAN single point for the elastic constants, 5 runs (8 atoms, 13×13×13 k-mesh, spin-polarised): 18 s to 2.5 min each on 16 vCPUs, summing to 5.7 min.", "r²SCAN0 single point for the elastic constants, 2 runs (8 atoms, 5×5×5 k-mesh, spin-polarised): 2.6 to 5.6 min each on 16 vCPUs (AMD EPYC).", "Together these used 12 vCPU-hours."]}}